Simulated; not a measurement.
{"formula": "PdInSb", "space_group": "F-43m", "property": "plasma frequency and Fermi velocity", "method": {"name": "r²SCAN", "program": "The DFT code and BoltzTraP2 26.3.1", "known_error": "In our tests on 28 metals, its plasma frequencies missed the measured ones by 13% in the median and were mostly too high, most of all in the magnets Fe and FeSn, at 1.7 and 2.6 times the measured."}, "notes": ["BoltzTraP2 interpolated the bands from 104 irreducible k-points. The sums over the Fermi surface are at 300 K, without spin–orbit coupling. The plasma frequency is Drude's, unscreened. All electrons are taken to have one mean free path λ, which isn't calculated. Correlations that make electrons heavier are left out."], "structure": {"cell": {"a": 6.474}, "sites": [["Pd", "4a", 0, 0, 0], ["In", "4c", 0.25, 0.25, 0.25], ["Sb", "4d", 0.75, 0.75, 0.75]], "relaxed_in": "r²SCAN", "starting_structure": "a calculated one from the Open Quantum Materials Database"}, "values": {"plasma_frequency_eV": 5.7, "rms_fermi_velocity_1e5_m_per_s": 9.39, "resistivity_times_mean_free_path_1e-16_ohm_m2": 14.5}, "ground_state": {"method": "r²SCAN", "program": "dft", "energy_above_hull_meV_per_atom": 34, "magnetic_order": "none"}, "notes_on_the_results": {"notes": ["On their own k-mesh, these sums have 0.32 states per eV and atom at the Fermi level."]}, "run_times": {"this_property": ["r²SCAN single point with band energies, 3 runs (3 atoms, 9×9×9 k-mesh): from 10 s (bands at 47 k-points) to 17 s (bands at 320 k-points) on 4 vCPUs (AMD EPYC), summing to 37 s.", "BoltzTraP2, band interpolation and Boltzmann transport, 2 runs (3 atoms, 3 bands): 7 s (104 irreducible k-points) and 8 s (47 irreducible k-points) on 4 vCPUs (Intel Xeon).", "Together these used 3.5 vCPU-minutes."]}}